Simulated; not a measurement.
{"formula": "Na2VF6", "space_group": "C2/m", "property": "refractive index and optical absorption", "method": {"name": "r²SCAN+U by independent particles, moved to HSE06's gap, without excitons, local fields, phonons or spin–orbit coupling", "program": "dft", "known_error": "We have no test on magnets, and in our tests on 54 other crystals with direct gaps over 1.2 eV, it missed the refractive index measured below the gap by 3% on average."}, "notes": ["The onsets share the error of HSE06's gap. In our tests on 44 magnetic insulators of 3d metals, HSE06 missed the measured gap, mostly an edge of absorption, by 0.7 eV on average, and was usually too wide.", "Coordinates of k are in the reciprocal axes of the conventional cell.", "The remaining notes are on the crystal's structure and ground state.", "In our tests on five chlorides and bromides, the gap in r²SCAN with a U was up to 1.5 eV too narrow. We have tested no fluoride, whose gap may be several eV too narrow.", "r²SCAN+U can choose the wrong magnetic order, or give one to a crystal that really has none.", "A U can give moments to a compound with one d electron that really has none, as it does the metal SrVO₃, and VO₂, whose ions really pair.", "With a U, an order of the d orbitals can distort a crystal far more than it really does."], "caution": "Some of these results are doubtful; see the notes after them.", "values": {"refractive_index_at_long_wavelengths": 1.5, "electronic_permittivity": 2.26, "refractive_index_at_589_nm": 1.52, "refractive_index_at_589_nm_by_polarisation": {"at 43° from a": 1.51, "at 43° from c": 1.53, "along b": 1.53}, "birefringence_at_long_wavelengths": 0.019, "birefringence_at_589_nm": 0.021, "abbe_number": 41, "onset_of_direct_absorption_at_1_per_μm_eV": 3.46, "onset_above_band_gap_eV": 0.18, "onset_of_direct_absorption_at_10_per_μm_eV": 6.08, "direct_absorption_at_589_nm_per_μm": 0, "efficiency_of_an_ideal_solar_cell_0.5_μm_thick_by_direct_absorption_percent": 0.6}, "structure": {"cell": {"a": 5.351, "b": 9.169, "c": 4.607, "beta": 90.31}, "sites": [["Na", "4g", 0, 0.3333, 0], ["V", "2c", 0, 0, 0.5], ["F", "4i", 0.2869, 0, 0.7336], ["F", "8j", 0.1436, 0.141, 0.2691]], "relaxed_in": "r²SCAN+U (U = 1 eV on V)", "starting_structure": "a calculated one, made by putting other elements into a structure from the Materials Project or the Crystallography Open Database and relaxing it with the learned potential PET-OMat"}, "ground_state": {"method": "r²SCAN+U", "program": "dft", "energy_above_hull_meV_per_atom": 19, "magnetic_order": "ferromagnetic", "kind_of_order_is_decided_in_this_method": false}, "notes_on_the_results": {"notes": ["Every transition is moved up by 1.91 eV, which makes the least direct gap 3.29 eV, as in HSE06. That is also its band gap, to within 0.02 eV.", "The transition across r²SCAN+U's least direct gap, at the zone-boundary point k = (0, 1, 0), is forbidden or nearly so: its Kane energy 2|p|²/m is under 0.01 eV. No transition at that point up to 3.0 eV higher has a mean Kane energy of 1 eV.", "Some polarisation reaches 1 per μm at 3.40 eV, but from 3.55 to 6.01 eV none does, and only at 6.10 eV do they all. The first polarisation lies along b and the last along b, 0° apart. In between, the strongest absorption falls back to 0.00 per μm, at 3.79 eV.", "Up to 10 eV, the mean ε₂, smoothed by 0.1 eV, has a peak of 2.3 at 7.1 eV.", "The shift exceeds the gap that it corrects, so the strength of the absorption near the edge is uncertain. Where that absorption is strong, the index is uncertain too, even at long wavelengths. In a magnet one shift for all transitions is crude, and those within an ion's own shell, which colour many such crystals, are missing.", "A weaker band lies below the main absorption, and the onset at 1 per μm may be either's.", "The remaining notes are on the crystal's structure and ground state.", "The crystal's structure is within 0.1 Å of space group P-31m.", "The crystal's relaxation began in space group P-31m with 9 atoms in the primitive cell, and didn't keep that symmetry.", "The crystal lies 19 meV per atom above another structure of this formula, one built by analogy with a form of Na₂NbF₆, in space group P4_2/mnm.", "The magnetic order is undecided, since the lowest states are too close to rank with confidence.", "The gap depends on the order: in r²SCAN+U and on the same k-points, another state, with opposed spins and no net moment, has a gap that is 0.08 eV wider."]}, "run_times": {"this_property": ["HSE06 single point (9 atoms, 64 k-points, spin-polarised): 11 s on 16 vCPUs (Intel Xeon).", "r²SCAN+U single point with independent-particle optics (9 atoms, 360 k-points, 180-point k-mesh for the optics, 68 bands, k·p interpolation between the k-points, spin-polarised): 34 s on 16 vCPUs (Intel Xeon).", "r²SCAN+U single point with independent-particle optics (9 atoms, 360 k-points, 1 k-point for the optics, 17 empty bands, spin-polarised): 31 s on 16 vCPUs (Intel Xeon).", "Together these used 20 vCPU-minutes."]}}